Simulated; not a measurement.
{"formula": "CuGa6Sb7Te8Cl24", "space_group": "P-1", "property": "surface energy and band edges", "of": {"face": "(1 1 -2)", "termination": "Sb, with Te at 0.99 Å, Te at 1.21 Å and Cl at 1.81 Å beneath it as cut"}, "method": {"name": "r²SCAN+rVV10 on a slab", "program": "dft"}, "notes": ["The cut isn't flat, but goes round some atoms.", "The cut breaks 2.6 Sb–Cl (3.20 to 3.29 Å) bonds per nm², for the two new faces together.", "The slab is bare and stoichiometric. A learned potential (PET-OMat) chose its cut and starting positions, from which r²SCAN+rVV10 relaxed it, with its middle held.", "The values leave out spin–orbit coupling.", "The remaining notes are on the crystal's structure and ground state.", "r²SCAN+rVV10 puts Cu's and Ag's filled d levels too high, so such a compound's gap is typically 1 to 2 eV too narrow, and can close.", "With spin–orbit coupling a gap in r²SCAN+rVV10 is usually too narrow, so it needn't be nearer the real one than the gap without."], "caution": "Some of these results are doubtful; see the notes after them.", "values": {"surface_energy_J_per_m2": null, "ionisation_energy_eV": null, "electron_affinity_eV": null}, "structure": {"cell": {"a": 11.68, "b": 11.967, "c": 12.315, "alpha": 112.16, "beta": 111.46, "gamma": 100.39}, "sites": [["Cu", "1a", 0, 0, 0], ["Ga", "2i", 0.0235, 0.7119, 0.798], ["Ga", "2i", 0.0807, 0.7833, 0.3932], ["Ga", "2i", 0.3762, 0.1659, 0.2416], ["Sb", "1e", 0.5, 0.5, 0], ["Sb", "2i", 0.2914, 0.1942, 0.6329], ["Sb", "2i", 0.352, 0.7761, 0.0945], ["Sb", "2i", 0.3564, 0.5377, 0.2573], ["Te", "2i", 0.2387, 0.5013, 0.9903], ["Te", "2i", 0.3922, 0.209, 0.8902], ["Te", "2i", 0.3925, 0.4688, 0.7223], ["Te", "2i", 0.4639, 0.8162, 0.3667], ["Cl", "2i", 0.0224, 0.1058, 0.6825], ["Cl", "2i", 0.0301, 0.7047, 0.9746], ["Cl", "2i", 0.0402, 0.325, 0.5562], ["Cl", "2i", 0.0515, 0.9184, 0.8433], ["Cl", "2i", 0.1197, 0.6537, 0.2412], ["Cl", "2i", 0.1593, 0.4199, 0.3799], ["Cl", "2i", 0.2019, 0.6889, 0.7877], ["Cl", "2i", 0.2432, 0.2273, 0.1161], ["Cl", "2i", 0.2748, 0.9104, 0.5696], ["Cl", "2i", 0.2656, 0.0333, 0.2814], ["Cl", "2i", 0.4836, 0.6554, 0.5734], ["Cl", "2i", 0.4754, 0.0737, 0.1365]], "relaxed_in": "r²SCAN+rVV10", "starting_structure": "a calculated one from the Materials Project", "slab": {"atoms": 92, "thickness_A": 11.8, "surface_cell": {"a": 12.82, "b": 18.17, "gamma": 90.9}}}, "ground_state": {"method": "r²SCAN+rVV10", "program": "dft", "energy_above_hull_meV_per_atom": 0, "magnetic_order": "none"}, "notes_on_the_results": {"notes": ["More than 3.5 Å below the face, neighbouring atoms move 0.6 Å against each other as the slab relaxes, so it may no longer be a piece of this crystal. So its figures are unreliable, and none is given as a value.", "The remaining notes are on the crystal's structure and ground state.", "The ground state's band edges weren't searched for again with spin–orbit coupling, so its gap with that may be too wide."], "on_the_method": {"known_error": "None applies, since it gives no value."}}, "run_times": {"this_property": ["The learned potential PET-OMat, first guess at the structure, which DFT may not use (46 atoms): 14 s on 4 vCPUs (Intel Xeon).", "The learned potential PET-OMat, screening and relaxations of candidate slabs, 5 runs (at most 128 atoms): from 94 s (1 face) to 11 min (12 faces) on 16 vCPUs, summing to 20 min.", "r²SCAN+rVV10 relaxation in a fixed cell, 3 runs (cell with vacuum): from 90 s (92 atoms, 4 k-points, 7 steps) to 3.5 min (138 atoms, 4 k-points, 10 steps) on 16 vCPUs, summing to 8.0 min.", "r²SCAN+rVV10 single point, 22 runs: from 15 s (46 atoms, 12 k-points) to 12 min (138 atoms, 25 k-points, cell with vacuum) on 16 vCPUs, summing to 85 min.", "r²SCAN+rVV10 single point with band energies, 3 runs: from 12 s (46 atoms, 8 k-points, bands at 1 k-point) to 4.8 min (138 atoms, 9 k-points, bands at 14 k-points, cell with vacuum) on 16 vCPUs (AMD EPYC), summing to 5.3 min.", "HSE06 single point with band energies (46 atoms, 8 k-points, bands at 1 k-point): 45 s on 32 vCPUs (AMD EPYC).", "Together these used 32 vCPU-hours.", "These runs were for 7 cuts of its faces together."]}}